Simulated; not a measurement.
{"formula": "InI", "space_group": "Cmcm", "property": "the electronic and static permittivities, Born charges and optical vibrations at Γ", "method": {"name": "the dielectric response, starting from the crystal as relaxed in PBE0", "program": "our DFT code", "run_in": "PBE0", "by_quantity": ["birefringence: PBE0, of the electrons alone, at long wavelengths; in size", "refractive index: PBE0, of the electrons alone, at long wavelengths"], "in_general": "Perturbation theory gives the electronic permittivity and, except in most magnets, the Born charges. Where it can't take the ground state's functional, another stands in. Harmonic vibrations give the ions' part. Against measurements, r²SCAN's electronic permittivity was typically 5% off (HSE06's 2%), at worst 31% high or 66% low, and the top frequency 3%. Across 120 crystals, r²SCAN's static permittivity was typically 4% off below 20, and 21% above. Our DFT code gives the electrons' response and force constants. A repeat uses VASP. Our own scripts take slopes where runs give only forces or Berry phases, impose symmetry and sum rules, find the modes, and apply Gonze and Lee's formulas.", "caveats": ["Our DFT code calculated the response to a field and the vibrations at Γ by perturbation theory in PBE0, for the relaxed crystal. The field's k-mesh was a little too coarse. So the response is corrected by two thirds of the change that r²SCAN shows from that mesh to a converged one, since HSE06's electronic permittivity changed by about that share in our tests."]}, "structure": {"cell": {"a": 4.854, "b": 12.958, "c": 4.904}, "sites": [["In", "4c", 0, 0.1056, 0.25], ["I", "4c", 0, 0.3551, 0.25]], "relaxed_in": "PBE0", "starting_structure": "a measured one from the Crystallography Open Database"}, "values": {"electronic_permittivity": 7.38, "static_permittivity": 40.4, "refractive_index": 2.717, "birefringence": 0.147, "lowest_optical_vibration_at_Γ_in_cm⁻¹": 22, "highest_vibration_at_Γ_without_the_longitudinal_shift_in_cm⁻¹": 77, "highest_vibration_at_Γ_with_the_longitudinal_shift_in_cm⁻¹": 107}, "notes_on_the_results": {"notes": ["Our DFT code calculated the response to a field and the vibrations at Γ by perturbation theory in PBE0, for the relaxed crystal. The field's k-mesh was a little too coarse. So the response is corrected by two thirds of the change that r²SCAN shows from that mesh to a converged one, since HSE06's electronic permittivity changed by about that share in our tests. Uncorrected, its mean is 7.33.", "Electronic permittivity ε∞, with the ions held: 6.96 along a, 7.43 along b and 7.76 along c, with a mean of 7.38. Well below the gap and above the vibrations, the mean gives a refractive index of 2.717, and the birefringence is 0.147.", "Born charges in e, as means over directions: In +2.39, I −2.39.", "Static permittivity, with the ions free and the cell held: 39.5 along a, 27.4 along b and 54.4 along c, with a mean of 40.4. Of the 33.1 that the ions add to the mean, 15.5 comes from the vibration at 36 cm⁻¹ (kinetic energy 53% In and 47% I), 10.9 from that at 42 cm⁻¹ (53% In and 47% I) and 6.66 from that at 56 cm⁻¹ (53% In and 47% I). The polar vibrations' mean frequency, weighted by what each adds and taken over inverse squares, is 41 cm⁻¹.", "Optical vibrations at Γ, without the longitudinal shift, in cm⁻¹: 22, 35, 36*, 42*, 51, 56*, 56, 57, 77. Those marked * are infrared-active. The lowest one's kinetic energy is 97% In, and the highest one's 55% In and 45% I. With the field that a long polar wave brings, the highest frequency in any direction is 107 cm⁻¹."]}, "run_times": {"this_calculation": ["Our DFT code, PBE0 DFPT Γ-point phonons with their ground state (4 atoms, 162 k-points): 5.5 min on 32 vCPUs (Intel Xeon).", "Our DFT code, PBE0 single point (4 atoms, 36 k-points): 11 s on 16 vCPUs (Intel Xeon).", "Our DFT code, PBE0 DFPT permittivity and Born charges with their ground state (4 atoms, 36 k-points): 6.5 min on 16 vCPUs (Intel Xeon).", "Our DFT code, PBE0 DFPT permittivity and Born charges with their ground state (4 atoms, 162 k-points): 6.6 min on 32 vCPUs (Intel Xeon).", "Our DFT code, r²SCAN DFPT permittivity and Born charges with their ground state, 2 runs (4 atoms): 41 s (36 k-points) and 2.3 min (120 k-points, 480-point k-mesh for the field's response in a reduced basis) on 4 vCPUs.", "Our DFT code, r²SCAN DFPT permittivity and Born charges with their ground state (4 atoms, 162 k-points): 57 s on 16 vCPUs (Intel Xeon).", "Together these used 8.7 vCPU-hours."]}}